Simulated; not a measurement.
{"material": "amorphous Hf₄₅Al₂₆Zr₂₂Ti₇ oxide", "nominal_atomic_percent": {"Al": 9.06, "Hf": 15.68, "O": 65.16, "Ti": 2.44, "Zr": 7.67}, "how_its_cells_were_made": "The learned potential PET-MAD-S 1.6 cooled 6 melts of about 101 atoms (starting temperature 4000 to 4400 K) at 87 to 96 K/ps, with its pressure corrected to DFT's, to 45% of their starting temperature, and then to 300 K in a few ps. VASP, in r²SCAN+rVV10 without spin, then relaxed each glass's atoms and volume at 0 K. Springs kept the hot anions from pairing. So fast a quench leaves more disorder than a real glass has, and the composition may really crystallise or unmix.", "cell": "Number 1 of 6. One cell's values scatter about the glass's.", "atoms_in_the_cell": {"Al": 10, "Hf": 16, "O": 67, "Ti": 2, "Zr": 8}, "structure": {"method": "A learned potential's quench, last relaxed in r²SCAN+rVV10 by our DFT code.", "cubic_cell_side_angstrom": 10.75, "positions_angstrom": {"Al": [[10.32, 3.48, 6.99], [6.67, 5.24, 0.28], [4.07, 6.85, 5.74], [6.18, 8.91, 5.99], [8.77, 5.52, 5.27], [9.12, 6.2, 2.31], [9.56, 8.57, 5.95], [6.14, 0.03, 1.39], [4.97, 8.58, 3.38], [3.03, 8.55, 8.17]], "Hf": [[6.18, 4.01, 6.11], [0.98, 7.78, 0.56], [5.2, 3.08, 9.92], [3.06, 3.67, 7.07], [4.76, 2.79, 2.52], [8.4, 0.78, 6.55], [0.26, 2.14, 9.29], [1.59, 8.49, 4.47], [2.85, 6.16, 2.57], [8.46, 9.69, 3.26], [0.03, 0.91, 4.18], [0.55, 4.15, 4.26], [10.41, 9.6, 8.8], [4.51, 8.34, 0.17], [3.49, 0.37, 4.81], [7.77, 6.85, 7.79]], "O": [[5.66, 3.95, 0.99], [8.44, 7.16, 5.73], [4.4, 7.56, 2.08], [4.4, 10.37, 0.98], [6.27, 1.28, 10.44], [5.24, 2.9, 7.61], [6.55, 4.47, 9.46], [1.54, 10.59, 4.95], [3.49, 1.47, 3.28], [7.62, 4.44, 4.48], [3.26, 8.21, 6.5], [5.44, 7.72, 4.86], [7.77, 9.58, 5.53], [6.23, 7.96, 7.45], [7.25, 2.24, 5.89], [10.16, 8.84, 10.71], [10.37, 6.36, 1.11], [8.2, 9.18, 9.17], [8.17, 5.23, 1.19], [3.47, 9.34, 3.88], [10.27, 10.75, 2.48], [2.16, 4.01, 5.34], [9.94, 10.2, 6.85], [8.69, 0.77, 4.41], [3.72, 7.29, 9.24], [2.46, 9.11, 0.14], [2.23, 5.6, 7.66], [2.83, 6.72, 4.47], [2.65, 6.4, 0.56], [3.94, 9.94, 8.82], [1.12, 0.32, 9.07], [9.59, 7.83, 7.74], [8.45, 6.53, 9.71], [9.32, 0.6, 9.8], [0.99, 1.46, 0.53], [10.37, 5.0, 6.03], [7.68, 5.08, 6.87], [5.12, 10.39, 5.94], [6.16, 6.95, 0.21], [9.51, 2.09, 7.75], [0.75, 6.42, 9.66], [10.31, 2.59, 5.34], [1.27, 8.47, 8.34], [8.05, 10.59, 1.28], [3.51, 4.32, 2.42], [1.38, 7.79, 2.58], [3.39, 1.61, 6.42], [4.54, 5.22, 6.3], [6.31, 9.62, 2.91], [10.12, 9.18, 4.33], [9.05, 2.59, 2.5], [3.7, 1.66, 9.15], [0.48, 7.6, 5.85], [8.44, 7.87, 2.27], [9.77, 5.61, 3.78], [6.36, 9.42, 10.74], [1.2, 3.99, 10.43], [6.36, 1.51, 2.45], [1.19, 4.88, 2.5], [3.58, 2.28, 0.75], [3.65, 4.27, 9.24], [5.51, 3.25, 4.3], [10.06, 4.74, 8.37], [9.61, 3.01, 10.6], [6.93, 0.43, 7.94], [1.21, 3.01, 7.71], [0.91, 2.39, 3.14]], "Ti": [[2.62, 5.7, 9.55], [7.5, 0.07, 9.69]], "Zr": [[9.58, 1.31, 1.1], [2.86, 0.4, 10.52], [0.42, 6.46, 7.55], [1.86, 3.21, 1.44], [7.99, 8.09, 0.19], [7.57, 2.52, 3.82], [9.88, 5.02, 10.37], [4.79, 0.78, 7.68]]}}, "density": {"method": "The volume that VASP's r²SCAN+rVV10 gave after the learned potential's quench.", "known_error": "It was 4% from the measured density (root mean square) in 45 oxide glasses and dense films.", "g_per_cm3": 6.71}, "thermal_conductivity": {"method": "Calculated by the harmonic theory of Allen and Feldman, in r²SCAN+rVV10 without spin, by our plane-wave PAW DFT code. That relaxed the cell's atoms again at its volume, to 0.003 eV/Å, and found its force constants by perturbation theory, at 500 eV and Γ. They were interpolated to 4×4×4 wavevectors, with the long-ranged forces of the Born charges. A mode's diffusivity sums its couplings to the others by the heat flux, and we gave that sum's delta function a Gaussian's standard deviation of 1.2 meV, which is four spacings of the lower half of the modes. The modes have Bose–Einstein statistics, and the structure is frozen at every temperature. Anharmonicity, the long free paths of sound waves, any electrons' heat and a film's interfaces are left out.", "known_error": "It usually reads low, and it failed its check on films. For about 55 bulk oxide glasses at room temperature, it gave a median 0.8 of the measured value, and 0.65 to 1.1 for eight in ten. About a quarter of those were measured as diffusivities, which we multiplied by our own heat capacities. For 19 oxide and nitride films the median was 0.8 too, but that range was 0.5 to 1.6, and it predicted the changes between one laboratory's films no better than assuming none. In–Zn and In–Ga–Zn oxides read 0.45 to 0.75, and no oxide of Hf or Zr could be checked. Other temperatures are nearly unchecked, and the cold values can be much lower still, as Si₃N₄'s was at 100 K.", "at_300_k_w_per_m_k": 0.898, "along_x_y_and_z_at_300_k_w_per_m_k": [0.882, 0.906, 0.905], "by_temperature_w_per_m_k": {"100 K": 0.415, "150 K": 0.59, "200 K": 0.724, "250 K": 0.824, "300 K": 0.898, "400 K": 0.991, "500 K": 1.04, "600 K": 1.08}}, "dielectric_response": {"method": "Perturbation theory in r²SCAN+rVV10 by our DFT code, on a shifted 2×2×2 mesh, with the ions' part from the harmonic modes at Γ. One soft mode can dominate that part in a cell.", "known_error": "These weren't themselves checked against measurements. In 356 oxide cells both constants were a median 2% above those of a method in VASP, whose static constant erred by about 25% against measured oxides. That one was 1.6 to 1.8 times too high for five of nine films with much La or Zr, and only 0.4 to 0.6 of the four highest measured constants, those of Nb₂O₅, SrTa₂O₆, LaLuO₃ and a bismuth borate.", "electronic_dielectric_constant": 4.11, "static_dielectric_constant": 20.7, "mean_born_charges_e": {"Al": 2.96, "Hf": 4.98, "O": -2.36, "Ti": 4.75, "Zr": 4.9}}, "run_times": ["r²SCAN+rVV10 relaxation, perturbation theory with a field and Allen–Feldman sums in our DFT code (103 atoms): 709 s on 16 vCPUs (AMD EPYC)."]}